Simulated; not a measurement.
{"formula": "PbSe0.111S0.889", "space_group": "Fm-3m", "property": "random alloy", "of": {"alloy": "PbSe1-xSx", "x": 0.889}, "method": {"name": "r²SCAN+rVV10 on a special quasirandom cell of 90 atoms, at 0 K and without the entropy of mixing; the gap is HSE06's without spin–orbit coupling, self-consistent on one k-point, plus what a dense mesh adds in the end members, and with degenerate band edges averaged", "program": "The DFT code, and icet 4.0 for the arrangement", "known_error": "In our tests on 56 compounds of Tl, Pb or Bi, HSE06 without spin–orbit coupling missed the measured gap by 0.5 eV on average, and was usually too wide; in 15 alloys, mostly of tetrahedral semiconductors, its bowing was 0.2 eV off on average."}, "notes": ["The distances are means over each shared site's 6 nearest atoms.", "Our list of phases has no other structure of this formula, so none was compared."], "structure": {"cell": {"a": 5.964}, "sites": [["Pb", "4a", 0, 0, 0], [{"Se": 0.111, "S": 0.889}, "4b", 0.5, 0.5, 0.5]], "relaxed_in": "r²SCAN+rVV10", "starting_structure": "one between the relaxed PbSe and PbS, both begun in the structure of PbSe, which is a measured one from the Crystallography Open Database"}, "values": {"band_gap_eV": 0.79, "band_gap_with_spin_orbit_eV": null, "gap_type": "direct", "valence_top_at": "L", "conduction_bottom_at": "L", "bowing_at_this_x_eV": 0.0, "end_members_gaps_in_this_structure_eV": {"PbSe": 0.72, "PbS": 0.8}, "mixing_energy_meV_per_atom": 2.4, "interaction_parameter_eV_per_shared_site": 0.049, "formation_energy_eV_per_atom": -0.668, "density_g_per_cm3": 7.65, "volume_Å3_per_atom": 26.52, "volume_above_vegards_law_percent": 0.0, "mean_nearest_neighbour_distances_Å": {"Pb–Se": 3.03, "Pb–S": 2.98}}, "ground_state": {"method": "r²SCAN+rVV10", "program": "dft", "energy_above_hull_meV_per_atom": 2}, "notes_on_the_results": {"notes": ["The gap with spin–orbit coupling has no value, since the coupling may have inverted r²SCAN+rVV10's bands, whose gap is 0.59 eV without it. Taken as it stands, the coupling's change of −0.49 eV would give 0.30 eV.", "The structure is the supercell's average, in PbSe's symmetry, and the atoms lie up to 0.09 Å from its sites. A learned potential took the relaxation's first steps, and DFT finished it.", "The formation energy is relative to fcc Pb, orthorhombic S₈ and trigonal Se."]}, "run_times": {"this_property": ["r²SCAN+rVV10 single point, 6 runs (2 atoms): from 2 s (6×6×6 k-mesh) to 7 s (360 k-points) on 4 vCPUs, summing to 27 s.", "r²SCAN+rVV10 relaxation, 3 runs (2 atoms): from 7 s (7×7×7 k-mesh, 4 steps) to 11 s (7×7×7 k-mesh, 5 steps) on 4 vCPUs (Intel Xeon), summing to 26 s.", "r²SCAN+rVV10 relaxation (90 atoms, 2×2×2 k-mesh, 4 steps): 7.0 min on 16 vCPUs (AMD EPYC).", "r²SCAN+rVV10 single point with band energies, 6 runs (2 atoms): from 2 s (7×7×7 k-mesh, bands at 3 k-points) to 4 s (45 k-points, bands at 1 k-point) on 4 vCPUs, summing to 16 s.", "r²SCAN+rVV10 single point with band energies (90 atoms, 1 k-point, bands at 4 k-points): 4.7 min on 16 vCPUs (AMD EPYC).", "r²SCAN+rVV10+SOC single point with band energies, 3 runs (2 atoms): from 7 s (6×6×6 k-mesh, bands at 6 k-points) to 10 s (45 k-points, bands at 1 k-point) on 4 vCPUs, summing to 25 s.", "r²SCAN+rVV10+SOC single point with band energies (90 atoms, 1 k-point, bands at 1 k-point): 54 min on 16 vCPUs (AMD EPYC).", "The learned potential PET-MAD, first guess at the structure, which DFT may not use (2 atoms): 10 s on 4 vCPUs (AMD EPYC).", "The learned potential PET-MAD, relaxations of the shaken end members, with the choice of their supercell (90 atoms): 30 s on 4 vCPUs (Intel Xeon).", "HSE06 single point with band energies, 4 runs (2 atoms, bands at 1 k-point): from 5 s (6×6×6 k-mesh) to 23 s (45 k-points) on 16 vCPUs, summing to 42 s.", "icet and the learned potential PET-MAD, search for a special quasirandom structure, and its relaxation to start DFT from (90 atoms): 32 s on 4 vCPUs (AMD EPYC).", "HSE06 single point with unfolded bands (90 atoms, 1 k-point, bands at 1 k-point): 16 min on 32 vCPUs (Intel Xeon).", "Together these used 26 vCPU-hours.", "Of these, the runs added for a random alloy's supercell used 26 vCPU-hours.", "Its runs, timed or not, include those on its pure end members."]}}